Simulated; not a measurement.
{"formula": "K3TlMn2Br9", "space_group": "P-3m1", "property": "electric field gradients and quadrupole couplings", "method": {"name": "r²SCAN+U+rVV10 (U = 1.7 eV on Mn)", "program": "dft", "known_error": "In our tests on 74 crystals, none a known magnet or with a U, 83 quadrupole couplings lay typically 10% from the measured ones, but small ones can be far off, and in four salts with nearly degenerate d orbitals Fe's Mössbauer splittings were mostly 1.6 to 3 times too large."}, "notes": ["The gradients are for atoms at rest. Vzz is the tensor's principal value of largest size. A coupling is the size of eQVzz/h, for the isotope's tabulated quadrupole moment Q (Stone, IAEA, INDC(NDS)-0833, 2021). A site's number counts its element's sites in the structure's order.", "Spin–orbit coupling is left out, which can move the gradients at and beside Tl. In our tests it moved some heavy elements' by next to nothing, and Bi's in Bi₂Se₃ by over half.", "We haven't compared a gradient at Tl with measurement, so the known error doesn't cover it.", "The gradients are those of the magnetic state, whose order, uneven filling of the orbitals or slight distortion can give a site a gradient or an asymmetry that the structure's symmetry forbids. Where it makes a site's atoms differ, the largest is given. An NQR line leaves out the hyperfine field of that order, which would split it.", "The remaining notes are on the crystal's structure and ground state.", "r²SCAN+U+rVV10 can choose the wrong magnetic order, or give one to a crystal that really has none."], "caution": "The crystal's structure or ground state is in some doubt; see the notes after the results.", "structure": {"cell": {"a": 7.61, "c": 9.682}, "sites": [["K", "1a", 0, 0, 0], ["K", "2d", "1/3", "2/3", 0.2912], ["Tl", "1b", 0, 0, 0.5], ["Mn", "2d", "1/3", "2/3", 0.8405], ["Br", "3e", 0.5, 0, 0], ["Br", "6i", 0.1711, 0.8289, 0.6886]], "relaxed_in": "r²SCAN+U+rVV10 (U = 1.7 eV on Mn)", "starting_structure": "a calculated one from the Alexandria database"}, "values": {"sites": {"K1": {"Vzz_1e21_V_per_m2": -0.21, "asymmetry": 0.0, "isotope": "39K", "quadrupole_coupling_size_MHz": 0.312, "highest_NQR_line_MHz": 0.156}, "K2": {"Vzz_1e21_V_per_m2": 0.21, "asymmetry": 0.0, "isotope": "39K", "quadrupole_coupling_size_MHz": 0.31, "highest_NQR_line_MHz": 0.155}, "Tl": {"Vzz_1e21_V_per_m2": -4.58, "asymmetry": 0.0}, "Mn": {"Vzz_1e21_V_per_m2": 0.14, "asymmetry": 0.0, "isotope": "55Mn", "quadrupole_coupling_size_MHz": 1.13, "highest_NQR_line_MHz": 0.34}, "Br1": {"Vzz_1e21_V_per_m2": 21.0, "asymmetry": 0.08, "Vzz_axis": "towards a neighbouring Mn", "isotope": "79Br", "quadrupole_coupling_size_MHz": 157, "highest_NQR_line_MHz": 78.5}, "Br2": {"Vzz_1e21_V_per_m2": 25.9, "asymmetry": 0.08, "Vzz_axis": "along its bonds to Mn and Tl", "isotope": "79Br", "quadrupole_coupling_size_MHz": 194, "highest_NQR_line_MHz": 96.9}}}, "ground_state": {"method": "r²SCAN+U+rVV10", "program": "dft", "energy_above_hull_meV_per_atom": 87, "magnetic_order": "antiferromagnetic"}, "notes_on_the_results": {"notes": ["By Löwdin's projections, Br1's p orbital along the axis of Vzz holds 1.79 electrons, and the two across it 1.94 each on average; Br2's p orbital along the axis of Vzz holds 1.68 electrons, and the two across it 1.94 each on average. These counts move charge from anions to cations, so they compare only between sites with like neighbours, and to about 0.03 electron. In our tests such counts followed large changes of a gradient, but not always those of about 10%.", "At K1, K2, Tl and Mn, a coarser mesh of k-points may change the gradient by up to a quarter, or by 0.04 × 10²¹ V/m² where it is small.", "The remaining notes are on the crystal's structure and ground state.", "The crystal's relaxation moved far from the starting structure.", "The electrons with a U may settle in several states, and this is the lowest that a search found in this cell.", "The ground state's Fermi level lies about 1.0 eV below a gap of about 2.4 eV, with 2 holes between them for every 30 atoms.", "The crystal comes out as a metal with its U, which suits insulators: a U favours moments, and an order of charges or orbitals that would open a gap can be missed."]}, "run_times": {"this_property": ["r²SCAN+U+rVV10 single point with electric field gradients, 2 runs (30 atoms, spin-polarised): 88 s (72 k-points) and 2.1 min (144 k-points) on 16 vCPUs (Intel Xeon).", "r²SCAN+U+rVV10 single point (30 atoms, 144 k-points, spin-polarised): 2.5 min on 16 vCPUs (Intel Xeon).", "Together these used 98 vCPU-minutes."]}}